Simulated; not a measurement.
{"formula": "CsNp(PO4)2", "space_group": "P-3", "property": "lattice thermal conductivity", "of": {"temperature_K": 300}, "method": {"name": "the phonons' Boltzmann equation with three-phonon, four-phonon and isotope scattering but none by spins, and wave-like tunnelling between branches, on forces from r²SCAN", "program": "The DFT code, and phono3py 4.13, with our own scripts for the force constants, the four-phonon rates and the isotopes' scattering", "known_error": "In our test of r²SCAN near 300 K on 44 crystals that are bonded in three dimensions, it lay typically 13% above single crystals' measured values and 50% above polycrystals', and one in ten was off by a factor of 2. None of those was a metal or a magnet, or held hydrogen. Our first tests had four-phonon rates from the quartic constants alone. With this record's method, on r²SCAN's or r²SCAN+rVV10's forces from the DFT code, 68 crystals' conductivities near 300 K lay a median of 12% above their measured values, and missed them by a factor of 1.3 on average. Most of those have no molecular ion."}, "notes": ["The crystal is taken as perfectly ordered, and any mixing of its elements on one kind of site, as in a solid solution, would usually lower the conductivity, and greatly if their masses differ widely.", "The conductivity is a mean over directions, for the perfect lattice as it is at 0 K, whether or not that survives to this temperature.", "The force constants were fitted to the forces in 116 randomly displaced supercells, with Born charges found by perturbation theory with PBEsol+U, on the crystal as relaxed in that, with a U of 4 eV on Np.", "The forces are those of the ferromagnetic state that was calculated, at 0 K. Heat that the spins carry is left out, and so is their scattering of phonons. That scattering would lower the lattice's part, above all where the spins are disordered. In our test at 300 K, MnF₂, MnO and MnTe, and NiO and Fe₂O₃ with a U, came out at 0.7 to 1.4 times their measured conductivities, but Cr₂O₃ at 3.4 times.", "The strongest bonds set the cubic forces' share, which says little of a loosely held atom.", "The carriers' medians are weighted by the heat that each mode carries, and that of the free path needn't be the product of the other two. These medians follow whichever modes still carry the heat, so more scattering can raise them.", "The carriers' speed along a direction is only its part that way, and the figures that name no direction are of the mean.", "Branches are counted from the lowest at each wavevector.", "The phonons' mesh has 847 wavevectors, and a listed mode's share of the heat is that of all its equivalent wavevectors together. The modes nearest Γ also stand for the longer waves that the mesh misses, so their shares, and those of the lowest frequencies, depend on the mesh. The four-phonon rates are sampled at random, so the lifetime and share of a mode that is scattered mostly that way can be far off.", "Tunnelling between branches is in the conductivity, and is left out of the shares of the heat and of the medians.", "An element's sites are numbered in the order in which the structure lists them.", "The heat capacity and the diffusivity too are the vibrations' alone.", "Np is taken as one isotope, and the defects that radioactive decay leaves in a real crystal, which lower its conductivity, are left out.", "Wavevectors q are in the reciprocal axes of the conventional cell.", "The vibrations are calculated without spin–orbit coupling, which can shift them with such heavy atoms.", "We haven't tested the vibrations of any compound of Np, Pu, Am or Cm against measurement.", "The remaining notes are on the crystal's structure and ground state.", "A partly filled 5f shell has several states in r²SCAN, and a calculation can end in one that is up to 0.1 eV per atom above the lowest, with another gap and another ranking of the magnetic orders.", "The ground state's moments on neptunium are the spins alone, without the orbital moments that spin–orbit coupling brings. The real moments on neptunium, and their order, may be quite different, or they may vanish.", "r²SCAN puts the filled 5f levels of neptunium too high and the empty ones too low, so the real gap may be much wider than r²SCAN's, as it was by 1.5 to 2 eV in our tests of three dioxides.", "r²SCAN can choose the wrong magnetic order, or give one to a crystal that really has none."], "caution": "The crystal's structure or ground state is in some doubt; see the notes after the results.", "structure": {"cell": {"a": 5.152, "c": 9.199}, "sites": [["Cs", "1a", 0, 0, 0], ["Np", "1b", 0, 0, 0.5], ["P", "2d", "1/3", "2/3", 0.2944], ["O", "2d", "1/3", "2/3", 0.1335], ["O", "6g", 0.0807, 0.366, 0.3607]], "relaxed_in": "r²SCAN", "starting_structure": "a calculated one from the Open Quantum Materials Database"}, "values": {"conductivity_W_per_m_K": 1.3, "conductivity_by_axis_W_per_m_K": {"a": 1.6, "b": 1.6, "c": 0.62}, "isotopically_pure_conductivity_W_per_m_K": 1.3, "conductivity_in_100_nm_grains_W_per_m_K": 1.1, "conductivity_by_axis_within_one_100_nm_grain_W_per_m_K": {"a": 1.4, "b": 1.4, "c": 0.51}, "frequency_below_which_heat_is_carried_in_100_nm_grains_cm-1": {"50%": 44, "90%": 384}, "percent_of_heat_by_the_lowest_three_branches_in_100_nm_grains": 54, "lattice_thermal_diffusivity_mm2_per_s": 0.79, "isochoric_heat_capacity_MJ_per_m3_K": 1.65, "heat_carriers": {"median_free_path_nm": 9.4, "median_speed_km_per_s": 1.7, "median_lifetime_ps": 5.9, "percent_of_heat_capacity_that_carries_half_the_heat": 2.3}, "heat_carriers_along_the_best_direction": {"median_speed_km_per_s": 1.4, "median_lifetime_ps": 4.8, "percent_of_heat_capacity_that_carries_half_the_heat": 1.8}, "heat_carriers_along_the_worst_direction": {"median_speed_km_per_s": 1.1, "median_lifetime_ps": 9.8, "percent_of_heat_capacity_that_carries_half_the_heat": 0.39}, "frequency_below_which_heat_is_carried_cm-1": {"50%": 39, "90%": 321}, "percent_of_heat_by_frequency_cm-1": {"0 to 100": 74, "100 to 200": 11, "200 to 300": 3, "300 to 400": 4, "400 to 500": 1, "500 to 600": 1, "600 to 700": 0, "700 to 800": 0, "800 to 900": 3, "over 900": 3}, "percent_of_heat_by_branch": {"1": 22, "2": 19, "3": 19, "4": 3, "5": 4, "6": 7, "7 to 36": 26}, "modes_that_carry_the_most_heat": [{"branch": 3, "at": "q = (1/11, 0, 0)", "equivalent_wavevectors": 6, "frequency_cm-1": 22, "speed_km_per_s": 3.1, "lifetime_ps": 16, "percent_of_heat": 3.9}, {"branch": 2, "at": "q = (1/11, 0, 0)", "equivalent_wavevectors": 6, "frequency_cm-1": 15, "speed_km_per_s": 2.1, "lifetime_ps": 31, "percent_of_heat": 3.3}, {"branch": 1, "at": "q = (0, 1/11, 1/7)", "equivalent_wavevectors": 6, "frequency_cm-1": 13, "speed_km_per_s": 1.6, "lifetime_ps": 42, "percent_of_heat": 2.1}, {"branch": 3, "at": "q = (0, 0, 1/7)", "equivalent_wavevectors": 2, "frequency_cm-1": 13, "speed_km_per_s": 2.4, "lifetime_ps": 61, "percent_of_heat": 2.1}, {"branch": 3, "at": "q = (1/11, 0, 1/7)", "equivalent_wavevectors": 6, "frequency_cm-1": 26, "speed_km_per_s": 2.9, "lifetime_ps": 11, "percent_of_heat": 1.8}, {"branch": 3, "at": "q = (0, 1/11, 1/7)", "equivalent_wavevectors": 6, "frequency_cm-1": 27, "speed_km_per_s": 3.0, "lifetime_ps": 10, "percent_of_heat": 1.7}, {"branch": 2, "at": "q = (0, 1/11, 1/7)", "equivalent_wavevectors": 6, "frequency_cm-1": 17, "speed_km_per_s": 2.0, "lifetime_ps": 22, "percent_of_heat": 1.6}, {"branch": 2, "at": "q = (1/11, 1/11, 0)", "equivalent_wavevectors": 6, "frequency_cm-1": 25, "speed_km_per_s": 2.0, "lifetime_ps": 21, "percent_of_heat": 1.4}], "heat_capacity_weighted_anharmonic_linewidth_percent_of_frequency": 3.2, "cubic_forces_at_classical_thermal_displacements_percent_of_harmonic": 15, "four_phonon_percent_of_heat_carrying_phonons_scattering": 17, "tunnelling_percent_of_conductivity": 12}, "ground_state": {"method": "r²SCAN", "program": "dft", "energy_above_hull_meV_per_atom": 12, "magnetic_order": "ferromagnetic", "kind_of_order_is_decided_in_this_method": false}, "notes_on_the_results": {"notes": ["The isotopes' scattering is by Tamura's formula, with each atom's density of modes from our own sum over 27,777 wavevectors, in place of phono3py's widths.", "The four-phonon rates are our own sum of the golden rule. Beside the quartic constants, their amplitude has the cubic ones in second order, which cancel much of the quartic term where stiff bonds swing.", "Resonances, which the three-phonon rates already count, are subtracted from the four-phonon ones, and a rate that then falls below zero is set to zero.", "The conductivity would be 21% higher without four-phonon scattering, and 2% lower in the relaxation-time approximation.", "Our own correction for the longest sound waves, which phono3py's mesh samples poorly, gives 8% of the conductivity.", "The grains' walls are taken to scatter every phonon. The conductivity in grains includes 0.16 W/(m K) of tunnelling, which was calculated again with the walls' scattering added to the modes' widths. The values by axis within one grain include tunnelling.", "Tunnelling isn't calculated again for the mean values without four-phonon scattering and with one isotope of each element, but is held at 0.16 W/(m K).", "By the fitted force constants, the lowest optical mode at Γ is 46 cm⁻¹, moving the atoms mostly perpendicular to c, with 73% of its kinetic energy on Cs, 14% on Np and 10% on O (10% on O2); and the lowest mode of the waves that double the cell, at A, is 27 cm⁻¹, moving the atoms mostly perpendicular to c, with 57% of its kinetic energy on Np, 30% on O (26% on O2) and 14% on P. Under 40 cm⁻¹ the fit can be off by tens of cm⁻¹, and can hide a weak instability. A mode can be low because its atoms are heavy, so these shares needn't show which atom is held most loosely.", "A separate calculation of its harmonic spectrum, by frozen waves, found no imaginary mode at its own wavevectors.", "The remaining notes are on the crystal's structure and ground state.", "The magnetic order is undecided, since the lowest states are too close to rank with confidence."]}, "run_times": {"this_property": ["Drawing of randomly displaced supercells: 2 s on 4 vCPUs (AMD EPYC).", "r²SCAN single point, 122 runs (spin-polarised): from 65 s (36 atoms, 2×2×2 k-mesh) to 36 min (60 atoms, 18 k-points) on 16 vCPUs (Intel Xeon), summing to 16 h.", "r²SCAN single point, with its SCF unconverged (60 atoms, 18 k-points, spin-polarised): 18 min on 16 vCPUs (Intel Xeon).", "PBEsol+U single point, 5 runs (12 atoms, spin-polarised): from 10 s (32 k-points, light settings) to 68 s (196 k-points) on 4 vCPUs (Intel Xeon), summing to 2.1 min.", "PBEsol+U search for the lowest filling of the orbitals, 2 runs (12 atoms, 18 k-points, spin-polarised, light settings): 8 s to 2.2 min each on 4 vCPUs (Intel Xeon).", "PBEsol+U relaxation (12 atoms, 48 k-points, spin-polarised, 8 steps): 1.7 min on 4 vCPUs (Intel Xeon).", "PBEsol+U single point with band energies, 2 runs (12 atoms, 196 k-points, spin-polarised): 17 s (bands at 23 k-points) and 18 s (bands at 53 k-points) on 16 vCPUs (Intel Xeon).", "PBEsol+U DFPT permittivity and Born charges with their ground state (12 atoms, 75 k-points, 144-point k-mesh for the field's response in a reduced basis, 288-point k-mesh for the sum of the electric susceptibility, spin-polarised): 3.8 min on 16 vCPUs (Intel Xeon).", "phono3py and our own script, phonon Boltzmann transport with three-phonon scattering and randomly sampled four-phonon processes, after a fit of force constants to given forces (12 atoms, 847 three-phonon q-points): 6.0 min on 16 vCPUs (Intel Xeon).", "Together these used 260 vCPU-hours."]}}